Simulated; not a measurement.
{"formula": "C11H12F2O4", "space_group": "C2", "property": "band gap", "method": {"name": "HSE06, without phonons or spin–orbit coupling, but for the values that name the coupling", "program": "dft", "known_error": "In our tests on crystals of molecules or rare-gas atoms, HSE06's gap was 2 to 4.6 eV narrower than our G₀W₀'s and 3.8 narrower than one measured band gap, though 0.3 above one edge of absorption."}, "notes": ["Coordinates of k are in the reciprocal axes of the conventional cell."], "structure": {"cell": {"a": 14.465, "b": 4.57, "c": 15.528, "beta": 99.29}, "sites": [["C", "4c", 0.0328, 0, 0.3918], ["C", "4c", 0.0457, 0.7933, 0.33], ["C", "4c", 0.0894, 0.6013, 0.1434], ["C", "4c", 0.1122, 0.1464, 0.4316], ["C", "4c", 0.1317, 0.7314, 0.3051], ["C", "4c", 0.1374, 0.5077, 0.2348], ["C", "4c", 0.1526, 0.1997, 0.8415], ["C", "4c", 0.1701, 0.7529, 0.1088], ["C", "4c", 0.2003, 0.0911, 0.4118], ["C", "4c", 0.209, 0.8831, 0.3482], ["C", "4c", 0.2478, 0.0526, 0.8562], ["H", "4c", -0.0038, 0.3271, 0.0838], ["H", "4c", 0.0358, 0.0449, 0.592], ["H", "4c", 0.0298, 0.7477, 0.1449], ["H", "4c", 0.101, 0.0548, 0.8034], ["H", "4c", 0.1058, 0.3024, 0.2517], ["H", "4c", 0.1326, 0.1039, 0.9619], ["H", "4c", 0.1422, 0.5968, 0.9895], ["H", "4c", 0.1559, 0.4026, 0.8049], ["H", "4c", 0.1808, 0.9703, 0.1378], ["H", "4c", 0.2228, 0.337, 0.6688], ["H", "4c", 0.253, 0.3668, 0.099], ["H", "4c", 0.2397, 0.7099, 0.555], ["O", "4c", 0.0642, 0.3541, 0.0905], ["O", "4c", 0.1235, 0.2752, 0.9224], ["O", "4c", 0.1554, 0.7881, 0.0176], ["O", "4c", 0.2332, 0.4501, 0.2265], ["F", "4c", 0.0302, 0.6407, 0.7083], ["F", "4c", 0.1024, 0.3513, 0.4921]], "relaxed_in": "r²SCAN+rVV10", "starting_structure": "a measured one from the Crystallography Open Database"}, "values": {"band_gap_eV": 4.96, "gap_type": "indirect", "valence_top_at": "zone-boundary point k = (0.5, 0.5, 0)", "conduction_bottom_at": "zone-boundary point k = (1, 0, 0)", "least_direct_gap_eV": 5.15, "least_direct_gap_at": "zone-boundary point k = (0.5, 0.5, 0)", "band_gap_with_spin_orbit_eV": 4.96}, "ground_state": {"method": "r²SCAN+rVV10", "program": "dft", "energy_above_hull_meV_per_atom": 261, "band_gap_eV": 4.07, "magnetic_order": "none"}, "notes_on_the_results": {"notes": ["Spin–orbit coupling doesn't change the gap in r²SCAN on this structure, and so is taken not to change HSE06's."]}, "run_times": {"this_property": ["HSE06 single point with band energies (58 atoms, 15 k-points, bands at 8 k-points): 1.7 min on 16 vCPUs (Intel Xeon).", "r²SCAN single point, 2 runs (58 atoms): 18 s (25 k-points) and 21 s (80 k-points) on 16 vCPUs (Intel Xeon).", "r²SCAN single point with band energies, 3 runs (58 atoms, 25 k-points): from 24 s (bands at 15 k-points) to 39 s (bands at 53 k-points) on 16 vCPUs (Intel Xeon), summing to 94 s.", "r²SCAN+SOC single point with band energies (58 atoms, 25 k-points, with a search for the band edges over many further k-points): 4.8 min on 16 vCPUs (Intel Xeon).", "Together these used 2.3 vCPU-hours.", "Of these, the runs added for a study of the band edges with spin–orbit coupling (methods run: r²SCAN, r²SCAN+SOC) used 1.9 vCPU-hours.", "A calculation may also rest on runs that weren't added for it."]}}